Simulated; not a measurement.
{"formula": "SrCa2CrF8", "space_group": "Pmmm", "property": "phonon spectrum", "method": {"name": "harmonic phonons by finite displacements in r²SCAN+U", "program": "Our DFT code for the forces and phonopy 4.13 for the interpolation, with our own scripts for the force constants and sums", "known_error": "In our tests of r²SCAN, 11 of 136 crystals with a measured structure had an imaginary mode, and in 7 crystals whose lowest mode was at 20i to 73i cm⁻¹, VASP's lay within 9 cm⁻¹ of it."}, "notes": ["The force constants are from frozen waves at 8 distinct wavevectors, on a superlattice that is at least 8 Å across.", "The LO–TO splitting is from Born charges and ε∞ found by perturbation theory in our DFT code with PBEsol+U, on the crystal as relaxed in PBEsol+U, with a U of 2.8 eV on Cr, so the longitudinal modes and the highest frequency are less sure than the rest.", "The optical frequencies at Γ are without the shift of the longitudinal modes.", "The zone's boundary is listed only where a wave doubles the cell.", "The dispersion's lines are in the reciprocal axes of the conventional cell, and run from Γ up to the wave that doubles the primitive cell. A point with * is interpolated, which is least sure for the lowest branches, and can make a real mode imaginary. At ζ = 0 the longitudinal modes have their shift for that direction. On a superlattice under 10 Å across, a low mode with * can be off by half or more, as one was in our test of HfVGe.", "A negative frequency is an imaginary one.", "Wavevectors q are in the reciprocal axes of the conventional cell.", "The remaining notes are on the crystal's structure and ground state.", "In our tests on five chlorides and bromides, the gap in r²SCAN with a U was up to 1.5 eV too narrow. We have tested no fluoride, whose gap may be several eV too narrow.", "r²SCAN+U can choose the wrong magnetic order, or give one to a crystal that really has none."], "caution": "Some of these results are doubtful; see the notes after them.", "values": {"has_imaginary_modes": true, "most_imaginary_frequency_cm-1": -217, "most_imaginary_at": "Γ", "highest_frequency_cm-1": 483, "optical_frequencies_at_gamma_cm-1": [-217, 111, 117, 118, 126, 149, 150, 157, 178, 190, 207, 214, 215, 253, 254, 256, 263, 263, 271, 273, 277, 280, 310, 313, 318, 320, 335, 341, 344, 345, 389, 401, 428], "highest_longitudinal_frequency_at_gamma_cm-1": 483, "frequencies_at_zone_boundary_cm-1": {"q = (1/2, 0, 1/2)": [-211, 80, 105, 108, 126, 133, 137, 138, 150, 166, 179, 194, 198, 209, 210, 227, 230, 245, 245, 249, 253, 256, 270, 277, 277, 277, 330, 332, 337, 352, 356, 361, 379, 390, 400, 423], "q = (0, 0, 1/2)": [-211, 72, 75, 77, 86, 127, 127, 128, 137, 141, 143, 178, 197, 222, 224, 226, 228, 230, 236, 242, 274, 283, 292, 296, 303, 307, 308, 315, 331, 332, 346, 353, 381, 385, 447, 480], "q = (1/2, 0, 0)": [-200, 62, 106, 107, 109, 122, 134, 147, 149, 156, 157, 171, 189, 203, 211, 217, 240, 240, 251, 252, 257, 283, 283, 285, 303, 303, 331, 333, 334, 339, 362, 365, 368, 376, 399, 407], "q = (1/2, 1/2, 1/2)": [-128, 117, 122, 123, 132, 134, 158, 161, 167, 167, 168, 182, 193, 209, 230, 230, 233, 239, 244, 247, 272, 280, 283, 284, 292, 306, 315, 319, 332, 339, 348, 352, 356, 364, 381, 413], "q = (0, 1/2, 0)": [-122, 64, 85, 88, 109, 126, 134, 134, 158, 168, 173, 182, 186, 228, 245, 253, 255, 257, 262, 262, 269, 274, 276, 277, 283, 295, 301, 313, 319, 331, 347, 355, 355, 382, 427, 453], "q = (1/2, 1/2, 0)": [-101, 103, 109, 116, 119, 120, 124, 135, 161, 179, 185, 205, 214, 214, 215, 223, 245, 264, 265, 270, 271, 272, 275, 276, 283, 290, 295, 325, 327, 343, 348, 358, 358, 366, 384, 401], "q = (0, 1/2, 1/2)": [7, 83, 97, 100, 112, 119, 123, 134, 153, 156, 172, 201, 203, 225, 234, 238, 242, 244, 257, 262, 265, 274, 279, 282, 293, 304, 305, 312, 327, 328, 329, 342, 393, 402, 420, 423]}, "dispersion_cm-1": {"(ζ, 0, 0)": {"ζ = 0": [-217, 0, 0, 0, 111, 117, 118, 126, 150, 150, 157, 190, 207, 214, 215, 253, 254, 256, 256, 263, 263, 271, 273, 280, 310, 313, 318, 320, 335, 341, 344, 345, 389, 401, 405, 428], "ζ = 1/4*": [-209, 48, 70, 105, 106, 134, 137, 138, 155, 156, 157, 174, 208, 216, 217, 218, 219, 223, 234, 273, 274, 275, 281, 289, 302, 321, 321, 323, 335, 337, 353, 354, 376, 394, 406, 418], "ζ = 1/2": [-200, 62, 106, 107, 109, 122, 134, 147, 149, 156, 157, 171, 189, 203, 211, 217, 240, 240, 251, 252, 257, 283, 283, 285, 303, 303, 331, 333, 334, 339, 362, 365, 368, 376, 399, 407]}, "(0, ζ, 0)": {"ζ = 0": [-217, 0, 0, 0, 111, 117, 118, 126, 149, 150, 157, 178, 190, 207, 215, 219, 253, 254, 256, 263, 263, 271, 275, 277, 310, 313, 316, 320, 335, 341, 344, 345, 389, 401, 428, 456], "ζ = 1/4*": [-172, 37, 59, 96, 104, 111, 126, 139, 144, 153, 160, 167, 175, 225, 239, 245, 253, 256, 256, 258, 261, 274, 276, 286, 293, 306, 312, 316, 323, 333, 335, 352, 391, 392, 420, 455], "ζ = 1/2": [-122, 64, 85, 88, 109, 126, 134, 134, 158, 168, 173, 182, 186, 228, 245, 253, 255, 257, 262, 262, 269, 274, 276, 277, 283, 295, 301, 313, 319, 331, 347, 355, 355, 382, 427, 453]}, "(0, 0, ζ)": {"ζ = 0": [-217, 0, 0, 0, 111, 117, 118, 126, 149, 150, 161, 178, 190, 207, 214, 215, 253, 254, 256, 263, 263, 273, 277, 280, 310, 313, 317, 318, 335, 341, 343, 345, 380, 389, 428, 483], "ζ = 1/4*": [-214, 39, 41, 70, 98, 114, 122, 130, 133, 147, 169, 178, 201, 203, 212, 222, 233, 244, 248, 256, 273, 275, 286, 290, 309, 311, 311, 316, 333, 334, 345, 350, 378, 389, 438, 482], "ζ = 1/2": [-211, 72, 75, 77, 86, 127, 127, 128, 137, 141, 143, 178, 197, 222, 224, 226, 228, 230, 236, 242, 274, 283, 292, 296, 303, 307, 308, 315, 331, 332, 346, 353, 381, 385, 447, 480]}}, "density_of_states": {"bin_width_cm-1": 25, "percent_of_modes": [0, 0, 1, 3, 7, 8, 7, 5, 7, 10, 9, 10, 7, 8, 6, 4, 3, 1, 0, 0], "percent_imaginary": 2.8}, "mean_frequency_cm-1": null, "zero_point_energy_meV_per_atom": null, "vibrational_entropy_J_per_K_mol_atoms": null, "isochoric_heat_capacity_J_per_K_mol_atoms": null}, "structure": {"cell": {"a": 4.042, "b": 5.463, "c": 7.432}, "sites": [["Sr", "1a", 0, 0, 0], ["Ca", "2t", 0.5, 0.5, 0.2647], ["Cr", "1c", 0, 0, 0.5], ["F", "2o", 0.5, 0.2603, 0], ["F", "2p", 0.5, 0.2459, 0.5], ["F", "4u", 0, 0.2484, 0.2781]], "relaxed_in": "r²SCAN+U (U = 1 eV on Cr)", "starting_structure": "a calculated one from the Alexandria database"}, "ground_state": {"method": "r²SCAN+U", "program": "our DFT code", "energy_above_hull_meV_per_atom": 79, "magnetic_order": "antiferromagnetic"}, "notes_on_the_results": {"notes": ["There are imaginary modes at 7 of the 8 wavevectors that were calculated. The lowest calculated mode is 217i cm⁻¹ at Γ. It has 100% of its kinetic energy on F. F moves furthest. So the crystal would distort at 0 K, unless zero-point motion prevents it. Heat can make such a structure stable, which harmonic phonons can't show.", "The sums over the modes don't count as values, since they need every mode to be real. With every imaginary mode, which is 2.8% of all, taken as a real one of the same size, the sums over the zone give a mean frequency of 244 cm⁻¹, a zero-point energy of 45.3 meV per atom, and at 298 K an entropy of 24.7 and a heat capacity of 22.0 J/(K·mol of atoms).", "The forces are those of its calculated antiferromagnetic order at 0 K."]}, "run_times": {"this_property": ["Our DFT code, r²SCAN+U single point, 59 runs (spin-polarised): from 19 s (24 atoms, 96 k-points) to 1.7 min (48 atoms, 48 k-points) on 16 vCPUs, summing to 53 min.", "Our DFT code, PBEsol+U single point, 4 runs (24 atoms, spin-polarised): from 16 s to 24 s (both of those: 16 k-points, light settings) on 4 vCPUs (Intel Xeon), summing to 77 s.", "Our DFT code, PBEsol+U single point (24 atoms, 128 k-points, spin-polarised): 13 s on 16 vCPUs (AMD EPYC).", "Our DFT code, PBEsol+U search for the lowest filling of the orbitals, 2 runs (24 atoms, 9 k-points, spin-polarised, light settings): 9 to 25 s each on 4 vCPUs (Intel Xeon).", "Our DFT code, PBEsol+U relaxation (24 atoms, 45 k-points, spin-polarised, 6 steps): 12 s on 16 vCPUs (AMD EPYC).", "Our DFT code, PBEsol+U single point with band energies, 2 runs (24 atoms, 128 k-points, spin-polarised): 16 s (bands at 29 k-points) and 24 s (bands at 64 k-points) on 16 vCPUs (AMD EPYC).", "Our DFT code, PBEsol+U DFPT permittivity and Born charges with their ground state (24 atoms, 48 k-points, further k-points of its own for the field's response, spin-polarised): 17 s on 16 vCPUs (AMD EPYC).", "phonopy, phonon spectrum and thermal properties from given force constants (12 atoms): 3 s on 4 vCPUs (AMD EPYC).", "phonopy, phonon density of states from given force constants (12 atoms): 2 s on 4 vCPUs (AMD EPYC).", "phonopy, phonon dispersion from given force constants (12 atoms): 2 s on 4 vCPUs (AMD EPYC).", "Together these used 15 vCPU-hours."]}}